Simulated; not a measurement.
{"formula": "Co3Ir", "space_group": "Imm2", "property": "optical response and colour of a metal", "method": {"name": "r²SCAN", "program": "dft", "known_error": "In our tests on 21 metals, its reflectance near 633 nm missed the measured one by 4 percentage points in the median, but by 19 to 28 in copper, TiN and AuAl₂, and in an earlier test by 38 in VN."}, "notes": ["The spectrum is that of independent particles, without local fields or spin–orbit coupling. The free electrons' damping isn't calculated, but taken as 0.1 eV. The transitions between bands are smeared by 0.1 eV, and their lifetimes, which would smooth peaks and dips, are left out.", "A reflectance is a flat surface's at normal incidence, and the colour is that of its mirror reflection in daylight. They and ε are means over polarisations. The film is free-standing and has that mean ε, and the sunlight is AM1.5G. The sphere is far smaller than the wavelength, and a value for a range is a mean over photon energy.", "These are the figures of the magnetic order that is given, and can change much with that order. The plasma energy and colour can be far off if the moments are false.", "The lowest plasmon is taken as the first energy at which ε₁ rises through zero with an ε₂ under 2, or under 5 if that zero is sharp. The strongest peak of energy loss can lie far higher. Over 8 eV ε₁ often grazes zero, so the plasmon can be many eV wide, and another zero could have counted. Its energy hasn't been tested against measurement.", "The remaining notes are on the crystal's structure and ground state.", "r²SCAN puts the magnetic metals Cr, Fe and Co too low in energy beside many of their compounds, so one that has been made can seem unstable, most of all where that element is among its competing phases.", "r²SCAN can give a metal moments that are too large, or that the real one lacks, and can choose the wrong order."], "caution": "The crystal's structure or ground state is in some doubt; see the notes after the results.", "structure": {"cell": {"a": 2.616, "b": 8.205, "c": 4.392}, "sites": [["Co", "2a", 0, 0, 0], ["Co", "4d", 0, 0.2555, 0.3465], ["Ir", "2b", 0, 0.5, 0.9954]], "relaxed_in": "r²SCAN", "starting_structure": "a calculated one from the Alexandria database"}, "values": {"unscreened_plasma_energy_of_free_electrons_eV": 5.26, "least_unscreened_plasma_energy_over_polarisations_eV": 4.72, "polarisation_of_plasmon_and_onset": "along a", "lowest_plasmon_eV": 21.47, "interband_onset_eV": null, "reflectance_percent": {"450 nm": 68, "550 nm": 66, "633 nm": 68, "650 nm": 68}, "permittivity_at_633_nm": {"ε1": -9.5, "ε2": 38}, "interband_ε2": {"0.5 eV": 53, "0.75 eV": 41, "1 eV": 42, "1.25 eV": 50, "1.5 eV": 55, "2 eV": 37, "3 eV": 18, "5 eV": 6.4}, "plasmonic_quality_−ε1/ε2_at_633_nm": 0.25, "colour_CIELAB": {"L*": 86, "a*": 1, "b*": -1, "C*": 1}, "sunlight_absorbed_by_an_opaque_piece_percent": 32, "daylight_through_a_10_nm_film_percent": 11, "width_of_hyperbolic_range_eV": 0.0, "absorption_of_a_small_sphere_in_water_um2_per_um3": {"400 to 700 nm": 8.9, "700 to 1350 nm": 2.8}, "mean_interband_ε2_from_800_to_2500_nm": 47}, "ground_state": {"method": "r²SCAN", "program": "dft", "energy_above_hull_meV_per_atom": 23, "magnetic_order": "ferromagnetic"}, "notes_on_the_results": {"notes": ["The DFT code found the electrons' ground state again for the spectrum, with its own PAW datasets, at the structure that an earlier build had relaxed. The spectrum's ε₁ includes, at each photon energy, the part from the empty bands above those that are summed, and from the atoms' cores where their datasets allow that.", "The free electrons' plasma energy is 5.26 eV (5.8 along a, 4.7 along b and 5.2 along c). The plasmon is given for light polarised along a, where the crystal conducts best. That polarisation's ε₁ first rises through zero at 0.91 eV, but with an ε₂ of 43 that is too damped to count as a plasmon. The lowest zero that is sharp, or has little loss, is the plasmon at 21.47 eV.", "Up to 8 eV, the mean ε₂ of the transitions between bands has a local peak of 55 at 1.5 eV. For light polarised along a, the ε₂ of the transitions between bands is already over 1 at 0.3 eV, the lowest energy that is looked at, so no onset is given. A clear window, in which it stays under 1 just above the plasmon, is looked for only where the plasmon lies under 5 eV.", "At 633 nm, depending on the polarisation, it reflects 70% along a, 69% along b and 64% along c, a contrast of 6 points.", "The absorption of a small sphere of it in water has no strong, clear peak between 0.5 and 5 eV, but rises to 80 μm² per μm³ by 5 eV. The sphere's plasmon needs ε₁ near −3.5 and a small ε₂.", "From 0.78 eV to 0.93 eV, ε₁ is negative for one polarisation and positive for another, and that is the widest of several such stretches. But to count as hyperbolic it has to be larger in size than ε₂ in both, and no such range is 0.05 eV wide. Within that stretch it comes nearest at 0.89 eV, where ε is −2.3 + 43i along a, 6.2 + 56i along b and −4.5 + 35i along c.", "ε₁ only grazes zero at the plasmon of 21.47 eV, so a small change in ε₁ would remove that crossing. From 21.30 eV, where it turns negative, up to the plasmon, it stays within 0.01 of zero. At energies just above the plasmon it stays under 0.02, and it turns negative again at 21.77 eV. It then stays negative to the spectrum's end, at 24.00 eV.", "The remaining notes are on the crystal's structure and ground state.", "Another structure of this formula, one built by analogy with a form of Mn₃Ir, in space group P6_3/mmc, lies 7 meV per atom below the crystal."]}, "run_times": {"this_property": ["r²SCAN single point with independent-particle optics (4 atoms, 5,184 k-points, 36 empty bands, k·p interpolation between 2,592 of the k-points, spin-polarised): 3.0 min on 16 vCPUs (Intel Xeon)."]}}